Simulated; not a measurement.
{"fragment": "H", "formula": "H", "covered_by": "Si*, 15 in the cell, or 13.0 a nm²", "face": "NiSi(111)", "about": "Part of a network of reactions for the thermal atomic layer deposition of NiSi on itself. The slab was cut from the crystal at rev-vdW-DF2's lattice (a = 5.156, b = 3.364, c = 5.600 Å), and is 8.2 Å thick, with its lowest 57% of atoms held and Ni and Si outermost. In rev-vdW-DF2 it had the lowest surface energy, by only 1 to 3%, of 39 endings of 9 low-index faces that aren't polar, each in its smallest cell, at chemical potentials midway between those of the film's equilibria with its two neighbouring solids. In rev-vdW-DF2's tests of this slab with Cl, CO and an adatom, a finer k-mesh than the energies' moved an energy of adsorption by up to 0.01 eV (0.8%), a wider cell (where the site was the same) by 0.009 eV (0.7%), and more held layers by 0.03 eV (2.3%), where the percentages are of those energies' mean size.", "method": "Plane-wave PAW DFT in our DFT code. rev-vdW-DF2 made the structures and vibrations, from starts that learned potentials proposed, and r²SCAN+rVV10, optB88-vdW and RPBE are single points on those structures. optB88-vdW is close kin to rev-vdW-DF2, so their agreement shows little. RPBE has no dispersion, so it binds large fragments too weakly, to the slab and to each other. A star marks what is adsorbed. Energies are electronic, with no zero-point energy unless they say so. PET-MAD ran with D3 dispersion. The slab is Ni42Si48, with its lowest 51 atoms held, in a cell of 1.16 nm² by 25 Å, with a dipole correction. Its k-mesh is 2×2 shifted for structures and 3×3 shifted for energies, which are extrapolated from a Gaussian smearing of 0.2 eV. Each energy had a search for lower electronic states. rev-vdW-DF2's also tested for a magnet, and the other methods have spin only where it found one. In a bond or a structure the slab's atoms are marked (s) and the layer's (l), and z is from the slab's highest atom under the layer alone. Atoms count as bonded within 1.22 times the sum of their covalent radii plus 0.1 Å, and hollows of different stacking aren't told apart. Wavenumbers are with the slab held still, so by the reduced mass the stretch of a bond to one of its atoms is too low, by up to about half where that atom is much the lighter. The layer is held still too, so the stretch of a heavy atom's bond to one of its light atoms can be several times too low. The layer serves as the surface. Its atoms stay near their places in the lowest arrangement found in which all touch the slab, and none of the slab's moves by over about 1.8 Å. Each energy is taken against that layer alone. Whatever the equation names is added to the whole layer. Whether such a layer would form, or last at a process's temperature, isn't tested here.", "the_layer_alone_in_rev-vdW-DF2": {"copies_by_their_bonds": {"Si to 2 Si": 6, "Si to 2 Ni and 1 Si": 3, "Si to 1 Ni and 2 Si": 3, "Si to 1 Ni and 1 Si": 3}, "contacts_of_bonding_length_between_copies": {"Si–Si": 21}}, "known_errors": ["Against 9 binding energies of H, O and small molecules on Ru, Rh and Ir, derived from measurements, the mean absolute error was 0.33 eV (29% of the mean size) in rev-vdW-DF2, 0.49 (43%) in r²SCAN+rVV10, 0.33 (29%) in optB88-vdW and 0.29 (25%) in RPBE. In rev-vdW-DF2, all of them were too strong. RPBE's error is mostly that of NH₃ and two alkanes, which it binds too weakly or not at all. In rev-vdW-DF2, 7 differences between them of over 0.2 eV (0.61 on average) were 25% off, and 100% had the right sign. So rev-vdW-DF2 missed our pass mark (0.2 eV and 25%, with differences under 50% off and 85% right in sign). Trends between faces are barely tested. No measured case had a halogen, a precursor or a large ligand, or was on Mo or a compound.", "That check is of clean faces. Among spectators only two values were checked, water's binding among O on Ru and CO's barrier to burning among O on Rh (with 0.44 of a layer, against the measured 0.5), and the mean absolute error was 0.18 eV (20% of the mean size) in rev-vdW-DF2, 0.33 (37%) in r²SCAN+rVV10, 0.18 (21%) in optB88-vdW and 0.27 (30%) in RPBE. These are too few for a pass.", "A lower arrangement may exist. A fragment that is no step's reactant has seldom had such a start.", "Of 161 random states and tops on covered faces, a search twice as long from another seed found one lower by over 0.1 eV for 29 (18%), by 1.12 eV at most, and only a higher one for 25. It found one for 1 of the 2 that had none.", "In 14 random cases with no spin in the narrower cells, VASP's r²SCAN+rVV10 gave the saddles' heights over their two ends within 0.008 eV of this program's on average (1.0% of their mean size), and 0.04 eV at worst."], "search": "The learned potential PET-MAD relaxed 32 starts. Another learned potential relaxed the lowest again, with more starts. DFT relaxed 2 of the proposed structures.", "reaction": "0.5 H2(g) → H*", "its_energy_eV": {"covered": {"rev-vdW-DF2": -0.44, "r²SCAN+rVV10": -0.46, "optB88-vdW": -0.49, "RPBE": -0.32, "range": "0.17 eV, 40% of their mean size (0.05 eV without RPBE)", "signs": "agree"}, "clean": {"rev-vdW-DF2": -0.61, "r²SCAN+rVV10": -0.74, "optB88-vdW": -0.61, "RPBE": -0.53}}, "rise_from_the_clean_face_eV": {"rev-vdW-DF2": 0.16, "r²SCAN+rVV10": 0.28, "optB88-vdW": 0.13, "RPBE": 0.21, "range": "0.15 eV, 77% of their mean size (0.15 eV without RPBE)", "signs": "agree"}, "in_rev-vdW-DF2": {"bonded": "H to 1 Si", "bonded_on_the_clean_face": "H to 1 Si", "bonds_to_the_slab_Å": {"H1–Si(l)": [1.51]}, "bader_charge_e": -0.63, "work_function_eV": {"the_layer_alone": 4.43, "with_it": 4.38}, "wavenumbers_cm-1": "530 566 2027", "structure_Å": "H1 0.00 0.00 3.30; Si(l) -0.71 -0.29 2.00"}, "run_times": ["a search for a fragment's layers with the learned potential PET-MAD (111 atoms): 1,681 s on 16 vCPUs (AMD EPYC).", "anneals by molecular dynamics, and relaxations with a learned potential, and not DFT (105 atoms): 44 s on one shared H100.", "relaxations with a learned potential, and not DFT, 2 runs (105 to 106 atoms): 4 to 5 s each on one shared H100.", "rev-vdW-DF2 relaxation of a slab in our DFT code, 6 runs (105 to 106 atoms): 53 to 262 s each on 16 vCPUs (AMD EPYC, Intel Xeon).", "rev-vdW-DF2 single point on a slab in our DFT code, with a search for lower electronic states, 3 runs (105 to 106 atoms): 82 to 386 s each on 16 vCPUs (AMD EPYC, Intel Xeon).", "a search for a fragment's poses with the learned potential PET-MAD (106 atoms): 80 s on 16 vCPUs (Intel Xeon).", "r²SCAN+rVV10 single point on a slab in our DFT code, with a search for lower electronic states, 2 runs (105 to 106 atoms): 137 to 181 s each on 16 vCPUs (AMD EPYC).", "optB88-vdW single point on a slab in our DFT code, with a search for lower electronic states, 2 runs (105 to 106 atoms): 40 to 69 s each on 16 vCPUs (AMD EPYC, Intel Xeon).", "RPBE single point on a slab in our DFT code, with a search for lower electronic states, 2 runs (105 to 106 atoms): 33 to 165 s each on 16 vCPUs (AMD EPYC, Intel Xeon).", "rev-vdW-DF2 force constants of an adsorbate by finite differences in our DFT code (106 atoms): 97 s on 16 vCPUs (Intel Xeon)."]}